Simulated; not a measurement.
{"formula": "PbB2O3F2", "space_group": "P31m", "property": "Raman spectrum", "method": {"name": "harmonic modes at Γ, from force constants, Born charges and Raman tensors by perturbation theory in r²SCAN, with Placzek's formula for a powder's areas at 532 nm and 300 K, off resonance", "program": "The DFT code, with our own scripts for the modes, their symmetries and their areas", "known_error": "In our tests on 40 insulators, half of 110 measured Raman lines were met within 1.4%, and nine in ten within 7%; the line of largest area was the one that is measured strongest in 8 of 10 crystals (whose spectra we took from memory), and no efficiency was set against a measured one."}, "notes": ["Strongest means of largest area. Widths aren't calculated, and a narrow line may stand taller.", "Only a few kinds of bond are examined in naming a mode's motion, so it may also stretch others.", "The vibrations are calculated without spin–orbit coupling, which can shift them with such heavy atoms.", "Stability away from Γ wasn't calculated.", "The remaining notes are on the crystal's structure and ground state.", "The gap in r²SCAN is typically 20 to 30% too narrow, by our tests.", "With spin–orbit coupling a gap in r²SCAN is usually too narrow, so it needn't be nearer the real one than the gap without."], "values": {"lines_allowed_by_symmetry": 11, "strongest_line_cm-1": 139, "strongest_line_percent_of_area": 40, "strongest_line_efficiency_1e-9_per_cm_per_sr": 35, "total_efficiency_1e-9_per_cm_per_sr": 88, "lines": [{"frequency_cm-1": 101, "symmetry": "E", "area_percent_of_strongest": 29, "kinetic_energy_and_motion": "O 33%, Pb 33%, F 21%"}, {"frequency_cm-1": 139, "symmetry": "A1", "area_percent_of_strongest": 100, "kinetic_energy_and_motion": "Pb 33%, O 33%, F 26%"}, {"frequency_cm-1": 216, "symmetry": "E", "area_percent_of_strongest": 40, "kinetic_energy_and_motion": "F 64%, O 35%"}, {"frequency_cm-1": 326, "symmetry": "E", "area_percent_of_strongest": 8, "kinetic_energy_and_motion": "F 77%, O 19%"}, {"frequency_cm-1": 384, "symmetry": "A1", "area_percent_of_strongest": 25, "kinetic_energy_and_motion": "O 90%"}, {"frequency_cm-1": 513, "symmetry": "E", "area_percent_of_strongest": "<1", "kinetic_energy_and_motion": "O 69%, F 23%"}, {"frequency_cm-1": 701, "symmetry": "A1", "area_percent_of_strongest": "<1", "kinetic_energy_and_motion": "O 50%, F 49%"}, {"frequency_cm-1": 735, "symmetry": "E", "area_percent_of_strongest": "<1", "kinetic_energy_and_motion": "O 80%, B 17%"}, {"frequency_cm-1": 939, "symmetry": "E", "area_percent_of_strongest": 3, "kinetic_energy_and_motion": "B 58%, O 42%; stretches B–O"}, {"frequency_cm-1": 949, "symmetry": "A1", "area_percent_of_strongest": "<1", "kinetic_energy_and_motion": "B 83%; stretches B–F"}, {"frequency_cm-1": 996, "symmetry": "E", "area_percent_of_strongest": 42, "kinetic_energy_and_motion": "B 93%; stretches B–O"}], "optical_modes_by_where_symmetry_allows_them": {"Raman and infrared": "4A1 + 7E", "neither Raman nor infrared": "3A2"}, "mean_electronic_permittivity": 3.24}, "structure": {"cell": {"a": 4.527, "c": 4.716}, "sites": [["Pb", "1a", 0, 0, 0], ["B", "2b", "1/3", "2/3", 0.4364], ["O", "3c", 0.3998, 0, 0.3381], ["F", "2b", "1/3", "2/3", 0.7451]], "relaxed_in": "r²SCAN", "starting_structure": "a calculated one from the Open Quantum Materials Database"}, "ground_state": {"method": "r²SCAN", "program": "dft", "energy_above_hull_meV_per_atom": 0, "magnetic_order": "none"}, "notes_on_the_results": {"notes": ["In the vibration at 139 cm⁻¹, with the largest move of an atom taken as 0.1 Å, the first-order changes of length include +0.03 Å for B–F (1.46 Å long) and +0.07 Å for Pb–O (2.41 Å long).", "Polar modes are given at their transverse frequencies, with only the Raman area that is scattered within about 15 cm⁻¹ of those. Their longitudinal and oblique waves scatter at other frequencies, up to 1143 cm⁻¹, and are left out of the lines, the total and the shares."]}, "run_times": {"this_property": ["r²SCAN DFPT Γ-point phonons, permittivity and Born charges with their ground state (8 atoms, 5×5×5 k-mesh, further k-points of its own for the field's response): 14 s on 16 vCPUs (AMD EPYC).", "r²SCAN DFPT Raman tensors and χ⁽²⁾ with their ground state (8 atoms, 4×4×4 k-mesh, further k-points of its own for the field's response): 16 s on 16 vCPUs (Intel Xeon).", "Together these used 8.0 vCPU-minutes."]}}